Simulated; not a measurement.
{"formula": "La4Cu4O4Se3S", "space_group": "P4mm", "property": "effective masses", "method": {"name": "r²SCAN without spin–orbit coupling or phonons, as the bare bands' conductivity masses, averaged over each edge's carriers at 300 K", "program": "The DFT code and BoltzTraP2 26.3.1", "known_error": "In our tests against HSE06 with spin–orbit coupling, r²SCAN's mean masses were 8% off for the electrons of 12 semiconductors and 13% off for the holes of nine, which were mostly too light."}, "notes": ["A carrier's mass is the harmonic mean over directions.", "The distance to the next band is the least at one k-point, among the states within 0.1 eV of the edge.", "The calculated cell is nearly 2 copies of a smaller one. That folds the bands, so the next band can be the same one, brought from another wavevector.", "The remaining notes are on the crystal's structure and ground state.", "r²SCAN puts Cu's and Ag's filled d levels too high, so such a compound's gap is typically 0.6 to 1.1 eV too narrow, and can close."], "structure": {"cell": {"a": 5.717, "c": 8.737}, "sites": [["La", "1a", 0, 0, 0.0003], ["La", "1b", 0.5, 0.5, 0.0017], ["La", "2c", 0.5, 0, 0.2855], ["Cu", "4d", 0.2642, 0.2642, 0.634], ["O", "4d", 0.2501, 0.2501, 0.1433], ["Se", "1a", 0, 0, 0.4802], ["Se", "2c", 0.5, 0, 0.806], ["S", "1b", 0.5, 0.5, 0.4736]], "relaxed_in": "r²SCAN", "starting_structure": "a calculated one from the Materials Project"}, "values": {"electron_mass_mₑ": 0.62, "electron_masses_by_direction_mₑ": {"in the ab plane": 0.44, "along c": 3.1}, "electron_density_of_states_mass_mₑ": 0.8, "effective_density_of_conduction_states_at_300_K_per_cm3": 1.8e+19, "distance_to_the_next_conduction_band_eV": 0.25, "hole_mass_mₑ": 0.95, "hole_masses_by_direction_mₑ": {"in the ab plane": 0.69, "along c": 3.6}, "hole_density_of_states_mass_mₑ": 2.1, "effective_density_of_valence_states_at_300_K_per_cm3": 7.8e+19, "distance_to_the_next_valence_band_eV": 0.0}, "ground_state": {"method": "r²SCAN", "program": "dft", "energy_above_hull_meV_per_atom": 0, "magnetic_order": "none"}, "notes_on_the_results": {"notes": ["Two bands meet at the valence top."]}, "run_times": {"this_property": ["r²SCAN single point with band energies (16 atoms, 36 k-points, bands at 30 k-points): 32 s on 4 vCPUs (AMD EPYC).", "r²SCAN single point with band energies, 5 runs (16 atoms, 36 k-points): from 27 s (bands at 107 k-points) to 46 s (bands at 320 k-points) on 16 vCPUs (AMD EPYC), summing to 3.0 min.", "BoltzTraP2, band interpolation and Boltzmann transport (16 atoms, 6 bands, 415 irreducible k-points): 20 s on 4 vCPUs (AMD EPYC).", "Together these used 51 vCPU-minutes."]}}